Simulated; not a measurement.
{"formula": "SrIr2Zn5", "space_group": "Immm", "property": "Bader charges", "method": {"name": "r²SCAN, with Bader's analysis of the density", "program": "our DFT code", "known_error": "In our tests on over 100 crystals, our DFT code's and VASP's mean charges of an element differed by 0.01 e in the median, and by about 0.3 e at most, in perchlorates, where our DFT code's match a calculation with all the electrons."}, "notes": ["A Bader charge is not an oxidation state: in a salt it's usually smaller, and in an alloy it also counts how the atoms share the space.", "Our own script averages the atoms' charges, and gives any maximum of the density on a bond between two like atoms of a non-metal or metalloid to those atoms.", "Electrons between the atoms, as in an electride, count as an atom's unless the density has a maximum there.", "The values leave out spin–orbit coupling."], "values": {"mean_charges_e": {"Sr": 1.43, "Ir": -1.35, "Zn": 0.25}, "mean_basin_volumes_Å3": {"Sr": 19.9, "Ir": 25.4, "Zn": 16.5}}, "structure": {"cell": {"a": 4.136, "b": 7.392, "c": 10.013}, "sites": [["Sr", "2a", 0, 0, 0], ["Ir", "4j", 0.5, 0, 0.2584], ["Zn", "2d", 0.5, 0, 0.5], ["Zn", "8l", 0, 0.1813, 0.3249]], "relaxed_in": "r²SCAN", "starting_structure": "a calculated one from the Alexandria database"}, "ground_state": {"method": "r²SCAN", "program": "our DFT code", "energy_above_hull_meV_per_atom": 76, "magnetic_order": "none"}, "run_times": {"this_property": ["Our DFT code, r²SCAN single point with Bader charges (8 atoms, 576 k-points): 31 s on 4 vCPUs (AMD EPYC)."]}}